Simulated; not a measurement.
{"formula": "ErAu3", "space_group": "Pmmn", "property": "electric field gradients and quadrupole couplings", "method": {"name": "r²SCAN", "program": "our DFT code", "known_error": "These runs use's own PAW data, which differ from the ground state's."}, "notes": ["The gradients are for atoms at rest. Vzz is the tensor's principal value of largest size. A coupling is the size of eQVzz/h, for the isotope's tabulated quadrupole moment Q (Stone, IAEA, INDC(NDS)-0833, 2021). A site's number counts its element's sites in the structure's order.", "Spin–orbit coupling is left out, which can move the gradients at and beside Au. In our tests it moved some heavy elements' by next to nothing, and Bi's in Bi₂Se₃ by over half.", "In our tests on five metals of lanthanides with 4f in the core, each relaxed in both codes, our DFT code's and VASP's gradients at atoms other than the lanthanide and Pt differed by up to a quarter, and small ones and their asymmetries by more.", "Any hyperfine field from the 4f moments of Er is left out.", "The remaining notes are on the crystal's structure and ground state.", "Er is calculated as trivalent, with its 4f electrons held in the core, so their moment and levels are left out. Its PAW file is pslibrary's, regenerated with an added f projector that was set by agreement with VASP.", "The ground state's values with spin–orbit coupling are our DFT code's without it, plus the changes that VASP finds in r²SCAN, since our DFT code can't add it with our PAW files that hold 4f electrons in the core."], "caution": "Some of these results are doubtful; see the notes after them.", "values": {"sites": {"Er": {"Vzz_1e21_V_per_m2": null}, "Au1": {"Vzz_1e21_V_per_m2": -12.1, "asymmetry": 0.52, "Vzz_axis": "along c", "isotope": "197Au", "quadrupole_coupling_size_MHz": 161, "highest_NQR_line_MHz": 83.9}, "Au2": {"Vzz_1e21_V_per_m2": 2.42, "asymmetry": 0.47, "Vzz_axis": "at 42° to its shortest bond (to Au)", "isotope": "197Au", "quadrupole_coupling_size_MHz": 32.0, "highest_NQR_line_MHz": 16.6}}}, "structure": {"origin_choice": 2, "cell": {"a": 4.98, "b": 6.097, "c": 5.09}, "sites": [["Er", "2a", 0.25, 0.25, 0.1557], ["Au", "2b", 0.25, 0.75, 0.1644], ["Au", "4e", 0.25, 0.506, 0.6614]], "relaxed_in": "r²SCAN", "starting_structure": "a calculated one from the Materials Project"}, "ground_state": {"method": "r²SCAN", "program": "our DFT code", "energy_above_hull_meV_per_atom": 0, "magnetic_order_without_4f_moments": "none"}, "notes_on_the_results": {"notes": ["In 10²¹ V/m², Vzz comes out as −2.98 (asymmetry 0.96) at Er. That isn't given as a value, since the 4f electrons are frozen as a round shell, which leaves out their own gradient.", "By Löwdin's projections in our DFT code, Au1's d orbitals hold 9.66 electrons, and dxy + dx²−y² − (dxz + dyz)/2 − dz² is −0.01, with z along the axis of Vzz; Au2's d orbitals hold 9.66 electrons, and dxy + dx²−y² − (dxz + dyz)/2 − dz² is −0.02, with z along the axis of Vzz. These counts move charge from anions to cations, so they compare only between sites with like neighbours, and to about 0.03 electron. A positive imbalance makes Vzz more positive, but uneven p orbitals, which aren't counted, often outweigh it.", "The gradient at Au1 and Au2 is less sure than the known error says. Those of linear gold(I) were 11 to 38% too small, and those of square-planar gold(III) up to 1.9 mm/s off, most of all where the measured one is near zero.", "Where the asymmetry is near 1, Vzz's sign and axis say little.", "The remaining notes are on the crystal's structure and ground state.", "Learned potentials relaxed some other structures of this formula and put them higher, and DFT didn't calculate them, so one may still be lower."]}, "run_times": {"this_property": ["Our DFT code, r²SCAN single point with electric field gradients (8 atoms, 2,592 k-points): 3.0 min on 4 vCPUs (Intel Xeon).", "Our DFT code, r²SCAN single point with electric field gradients on a coarser k-mesh as a check (8 atoms, 1,260 k-points): 1.8 min on 4 vCPUs (Intel Xeon).", "Our DFT code, r²SCAN single point (8 atoms, 588 k-points): 32 s on 4 vCPUs (AMD EPYC).", "Together these used 21 vCPU-minutes."]}}